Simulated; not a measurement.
{"formula": "LaScTeO6", "space_group": "P-31c", "property": "effective masses", "method": {"name": "r²SCAN without spin–orbit coupling or phonons, as the bare bands' conductivity masses, averaged over each edge's carriers at 300 K", "program": "The DFT code and BoltzTraP2 26.3.1", "known_error": "We have no test on bands as narrow as its holes', whose masses depend strongly on the functional, and whose real carriers often hop as small polarons, while in our tests the electrons' masses of 12 semiconductors were 8% off HSE06's."}, "notes": ["A carrier's mass is the harmonic mean over directions.", "The distance to the next band is the least at one k-point, among the states within 0.1 eV of the edge.", "The remaining notes are on the crystal's structure and ground state.", "The gap in r²SCAN is typically 20 to 30% too narrow, by our tests."], "values": {"electron_mass_mₑ": 1.1, "electron_masses_by_direction_mₑ": {"in the ab plane": 0.89, "along c": 2.5}, "electron_density_of_states_mass_mₑ": 1.1, "effective_density_of_conduction_states_at_300_K_per_cm3": 2.9e+19, "conduction_bottom_at": "Γ", "distance_to_the_next_conduction_band_eV": 0.02, "hole_mass_mₑ": 4.2, "hole_masses_by_direction_mₑ": {"in the ab plane": 3.6, "along c": 6.1}, "hole_density_of_states_mass_mₑ": 6.8, "effective_density_of_valence_states_at_300_K_per_cm3": 4.5e+20, "valence_top_at": "M", "distance_to_the_next_valence_band_eV": 0.0}, "structure": {"cell": {"a": 5.348, "c": 10.247}, "sites": [["La", "2b", 0, 0, 0], ["Sc", "2c", "1/3", "2/3", 0.25], ["Te", "2d", "2/3", "1/3", 0.25], ["O", "12i", 0.0249, 0.3809, 0.6437]], "relaxed_in": "r²SCAN", "starting_structure": "a calculated one from the Alexandria database"}, "ground_state": {"method": "r²SCAN", "program": "dft", "energy_above_hull_meV_per_atom": 7, "magnetic_order": "none"}, "run_times": {"this_property": ["r²SCAN single point with band energies (18 atoms, 48 k-points, bands at 35 k-points): 18 s on 4 vCPUs (AMD EPYC).", "r²SCAN single point with band energies, 4 runs (18 atoms, 48 k-points): from 16 s (bands at 139 k-points) to 31 s (bands at 320 k-points) on 16 vCPUs (AMD EPYC), summing to 90 s.", "BoltzTraP2, band interpolation and Boltzmann transport (18 atoms, 8 bands, 343 irreducible k-points): 5 s on 4 vCPUs (AMD EPYC).", "Together these used 26 vCPU-minutes."]}}